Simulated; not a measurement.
{"material": "amorphous Si₅₄B₃₅Zr₁₁ oxynitride with 11% N", "family": "silicate glasses and oxynitrides", "design": {"base": "Si", "second": "B", "second_percent": 35, "third": "Zr", "third_percent": 11, "fourth": null, "fourth_percent": 0, "nitrogen": 11}, "nominal_atomic_percent": {"B": 12.82, "N": 6.97, "O": 56.4, "Si": 19.78, "Zr": 4.03}, "method": "One cell of this glass, which learned potentials quenched from the melt and DFT then relaxed. One cell's values scatter about the glass's. Springs kept the hot anions from pairing. So fast a quench leaves more disorder than a real glass has, and the composition may really crystallise or unmix. VASP then calculated the cells in r²SCAN+rVV10 at one k-point, without spin. A cell counts as relaxed if no force is over 0.15 eV/Å. A learned potential proposes how the ions follow a strain or a field, and directions in which it slides are pinned. That can leave one cell's modulus a fifth too high. The moduli are Voigt's averages, an upper bound. Neighbours are counted within 1.32 times the cation's usual distance to its three nearest anions, and their means are over the cations. The mean bond length averages each kind of bond's median. The formation energy is from the elements' crystals and molecules, whose runs had their own cutoff and k-meshes, with no correction. The electrons' responses are plain r²SCAN's. The spectrum is of independent electrons on a finer mesh, with the empty bands raised by HSE06's shift. Tauc's line is fitted where α is 30,000 to 200,000 per cm, and no gap is given where it ends well below the cells' lowest transitions. The index is at 633 nm, from ε∞ in a finite field, with that spectrum's dispersion.", "check_against_measurements": {"summary": "Against measurements on dense films and bulk glasses of oxides and oxynitrides, this method's mean error, and its root-mean-square error in a change, were: density 1% low and 5% (45 cases); Young's modulus 18% low and 21% (29 cases); index 1% high and 3% (34 cases); dielectric constant κ 3% low and 37% (76 cases); Tauc gap 13% low and 23% (31 cases, and 1 with no value). Over amorphous materials of all sorts, they were 1% high and 2% for 50 bond lengths, and 1% high and 13% for 53 coordination numbers. No formation energy or thermal conductivity was compared.", "properties": {"density": {"bar": "met", "least_change_taken_as_resolved": "12%"}, "Young's modulus": {"bar": "missed, with an error in a change of 21% (23% among films), against a bar of 11% and 64% for predicting no change", "least_change_taken_as_resolved": "26%"}, "refractive index": {"bar": "missed, with an error in a change of 4.1% among films, against a bar of 3.5% and 19% for predicting no change", "least_change_taken_as_resolved": "7%"}, "dielectric constant κ": {"bar": "missed, with an error in a change of 37% (45% among films), against a bar of 15% and 90% for predicting no change", "least_change_taken_as_resolved": "57%"}, "Tauc gap": {"bar": "missed, with an error in a change of 23%, against a bar of 9% and 39% for predicting no change", "least_change_taken_as_resolved": "26%"}, "mean bond length": {"bar": "missed, with an error in a change of 2.7% among films, against a bar of 2% and 22% for predicting no change", "least_change_taken_as_resolved": "4%"}, "mean coordination number": {"bar": "missed, with an error in a change of 13% (15% among films), against a bar of 10% and 69% for predicting no change", "least_change_taken_as_resolved": "17%"}}}, "caution": "Some of these results are doubtful; see the notes after them.", "atoms_in_the_cell": {"B": 13, "N": 7, "O": 57, "Si": 20, "Zr": 4}, "density_g_per_cm3": 2.65, "youngs_modulus_gpa": 71.823, "mean_coordination": 3.838, "mean_bond_length_angstrom": 1.635, "formation_energy_ev_per_atom": -2.649, "static_dielectric_constant": 5.75, "refractive_index": 1.625, "tauc_gap_ev": 5.704, "bulk_modulus_gpa": 42.47, "shear_modulus_gpa": 29.481, "electronic_dielectric_constant": 2.595, "hse06_gap_between_levels_at_gamma_ev": 5.401, "failures": [], "structure_from_the_learned_potential": {"cubic_cell_side_angstrom": 10.945, "positions_angstrom": {"B": [[8.963, 6.468, 4.453], [6.539, 6.669, 4.193], [6.013, 9.417, 9.74], [6.764, 9.082, 1.293], [7.069, 9.146, 7.596], [4.37, 3.219, 6.166], [0.571, 6.649, 7.578], [0.43, 1.475, 7.132], [8.309, 2.453, 5.545], [5.076, 3.328, 8.508], [6.239, 1.967, 7.002], [8.53, 1.689, 10.729], [1.362, 7.32, 9.854]], "N": [[6.426, 8.1, 4.478], [7.426, 2.013, 6.358], [8.197, 8.818, 6.831], [10.839, 1.135, 5.801], [4.621, 9.407, 9.278], [0.305, 7.073, 10.733], [1.173, 2.706, 10.276]], "O": [[9.645, 9.266, 9.114], [9.196, 2.967, 4.766], [5.041, 5.371, 0.956], [0.244, 4.689, 0.817], [0.464, 2.161, 3.362], [9.335, 2.602, 10.123], [5.604, 5.967, 3.46], [0.895, 3.669, 5.216], [2.703, 4.939, 10.725], [10.495, 9.474, 0.672], [10.907, 9.386, 6.799], [5.951, 2.27, 8.306], [0.971, 0.841, 1.216], [2.952, 0.599, 10.445], [1.049, 7.988, 2.386], [4.474, 6.53, 9.61], [2.907, 1.21, 4.68], [10.728, 2.436, 7.87], [8.126, 10.266, 4.494], [3.577, 8.058, 7.548], [9.535, 7.285, 1.809], [3.99, 3.705, 5.031], [4.408, 3.81, 7.391], [1.042, 6.233, 6.41], [9.732, 0.37, 2.7], [7.092, 7.77, 0.827], [5.999, 3.424, 2.401], [0.357, 0.199, 9.773], [7.833, 9.751, 1.906], [2.434, 8.146, 10.161], [3.611, 10.462, 6.498], [9.163, 7.838, 4.599], [8.798, 0.341, 10.639], [7.566, 5.435, 1.877], [7.287, 1.234, 2.945], [5.515, 9.18, 2.118], [7.063, 9.091, 8.961], [3.646, 8.59, 3.804], [8.845, 5.905, 10.702], [5.191, 10.605, 4.395], [5.108, 1.153, 1.434], [2.393, 3.291, 1.793], [7.434, 2.134, 0.484], [1.155, 10.525, 3.539], [1.496, 8.559, 4.719], [1.532, 0.778, 7.464], [10.206, 7.09, 7.741], [7.675, 5.978, 4.579], [10.621, 4.678, 9.238], [4.987, 1.812, 6.177], [5.921, 9.553, 6.933], [2.182, 5.428, 3.617], [4.964, 3.918, 9.71], [6.182, 9.834, 0.073], [1.472, 6.738, 8.622], [10.035, 5.723, 4.203], [2.826, 9.786, 1.832]], "Si": [[2.116, 9.08, 3.178], [10.426, 5.567, 10.584], [4.28, 5.172, 10.505], [5.176, 9.071, 3.715], [6.447, 1.986, 1.774], [9.75, 8.644, 7.624], [7.935, 8.787, 5.106], [1.437, 1.063, 10.622], [3.707, 7.875, 9.189], [4.416, 9.456, 7.506], [10.033, 10.289, 10.286], [1.654, 3.89, 0.5], [0.348, 0.685, 2.647], [10.866, 7.991, 1.191], [8.22, 10.86, 2.985], [8.225, 6.657, 1.059], [4.196, 0.55, 5.298], [6.036, 5.024, 2.186], [10.708, 3.05, 9.358], [10.8, 2.511, 4.867]], "Zr": [[0.89, 6.569, 4.496], [1.24, 10.486, 5.817], [4.185, 10.533, 0.677], [2.368, 3.49, 3.806]]}}, "structure_relaxed_by_dft": {"cubic_cell_side_angstrom": 10.918, "positions_angstrom": {"B": [[8.934, 6.403, 4.437], [6.514, 6.651, 4.18], [5.986, 9.441, 9.697], [6.726, 9.061, 1.278], [7.061, 9.165, 7.562], [4.424, 3.249, 6.106], [0.555, 6.609, 7.577], [0.465, 1.458, 7.124], [8.313, 2.327, 5.635], [5.045, 3.323, 8.48], [6.243, 1.906, 7.027], [8.497, 1.7, 10.698], [1.35, 7.325, 9.841]], "N": [[6.425, 8.081, 4.467], [7.47, 1.827, 6.463], [8.187, 8.799, 6.815], [10.869, 1.125, 5.789], [4.606, 9.404, 9.207], [0.308, 7.052, 10.728], [1.174, 2.704, 10.258]], "O": [[9.614, 9.23, 9.116], [9.156, 2.914, 4.84], [5.013, 5.385, 0.932], [0.21, 4.664, 0.832], [0.445, 2.163, 3.354], [9.306, 2.608, 10.079], [5.565, 5.976, 3.437], [0.905, 3.67, 5.198], [2.654, 4.975, 10.713], [10.47, 9.455, 0.694], [10.883, 9.343, 6.809], [5.882, 2.228, 8.312], [1.012, 0.832, 1.231], [2.961, 0.598, 10.405], [1.033, 7.951, 2.405], [4.431, 6.546, 9.563], [2.951, 1.278, 4.599], [10.737, 2.434, 7.847], [8.138, 10.234, 4.48], [3.521, 8.091, 7.485], [9.491, 7.261, 1.811], [4.041, 3.733, 4.968], [4.453, 3.836, 7.333], [1.007, 6.163, 6.408], [9.724, 0.349, 2.677], [7.071, 7.763, 0.782], [5.953, 3.425, 2.392], [0.352, 0.199, 9.766], [7.785, 9.734, 1.905], [2.409, 8.181, 10.127], [3.626, 10.484, 6.425], [9.147, 7.778, 4.593], [8.769, 0.349, 10.626], [7.526, 5.429, 1.861], [7.29, 1.254, 2.94], [5.479, 9.114, 2.103], [7.055, 9.171, 8.928], [3.64, 8.585, 3.84], [8.815, 5.899, 10.653], [5.211, 10.597, 4.341], [5.089, 1.139, 1.457], [2.396, 3.28, 1.783], [7.399, 2.15, 0.476], [1.166, 10.495, 3.564], [1.484, 8.503, 4.734], [1.557, 0.735, 7.47], [10.162, 7.05, 7.748], [7.636, 5.935, 4.57], [10.612, 4.68, 9.209], [5.03, 1.837, 6.112], [5.91, 9.547, 6.88], [2.195, 5.413, 3.587], [4.882, 3.913, 9.677], [6.135, 9.826, 0.071], [1.472, 6.742, 8.607], [10.003, 5.65, 4.175], [2.802, 9.738, 1.844]], "Si": [[2.112, 9.038, 3.196], [10.395, 5.553, 10.563], [4.231, 5.189, 10.463], [5.174, 9.048, 3.707], [6.424, 1.991, 1.774], [9.719, 8.608, 7.626], [7.937, 8.756, 5.095], [1.444, 1.064, 10.599], [3.664, 7.892, 9.132], [4.401, 9.467, 7.447], [10.001, 10.265, 10.278], [1.637, 3.89, 0.507], [0.364, 0.679, 2.652], [10.829, 7.967, 1.206], [8.208, 10.84, 2.972], [8.189, 6.642, 1.039], [4.226, 0.595, 5.227], [5.992, 5.025, 2.169], [10.688, 3.048, 9.33], [10.771, 2.508, 4.871]], "Zr": [[0.888, 6.507, 4.493], [1.256, 10.419, 5.831], [4.155, 10.503, 0.69], [2.386, 3.461, 3.796]]}}, "notes_on_the_results": {"known_limit": "Over the 6 cells of amorphous Si₅₄B₃₅Zr₁₁ oxynitride with 11% N, 8 of the 78 B atoms have only two neighbours. The learned potential's fast quench often leaves such atoms, so boron's coordination here, and the properties that depend on it, needn't be a real glass's."}, "run_times": ["melt and quench on the learned potential PET-MAD-S 1.6 (with VASP's single points, to correct its pressure), 6 runs (101 atoms): 6,132 to 7,304 s each on 4 vCPUs (AMD EPYC).", "r²SCAN+rVV10 relaxation in VASP, 6 runs (101 atoms): 350 to 1,291 s each on 16 vCPUs (AMD EPYC, Intel Xeon).", "r²SCAN response to a field in VASP, 4 runs (101 atoms): 1,532 to 2,177 s each on 16 vCPUs (AMD EPYC).", "r²SCAN+rVV10 force constants in VASP, 4 runs (101 atoms): 395 to 684 s each on 16 vCPUs (AMD EPYC).", "r²SCAN+rVV10 elastic constants in VASP, 6 runs (101 atoms): 622 to 2,569 s each on 16 vCPUs (AMD EPYC, Intel Xeon).", "HSE06 levels in VASP, 4 runs (101 atoms): 143 to 188 s each on 16 vCPUs (AMD EPYC).", "r²SCAN optical spectrum in VASP, 4 runs (101 atoms): 435 to 969 s each on 16 vCPUs (AMD EPYC).", "r²SCAN response to a field in VASP (again, by damped steps, as the Born charges had missed their sum rule), 2 runs (101 atoms): 1,856 to 1,868 s each on 16 vCPUs (Intel Xeon)."]}